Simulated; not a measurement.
{"formula": "CaLa2YIr", "space_group": "P4/mmm", "property": "magnetic ground state among collinear orders", "method": {"name": "r²SCAN", "program": "dft", "known_error": "On metals with no moment on V to Ni or in an f shell in our tests, it told rightly whether a magnet has a net moment or is an antiferromagnet in 4 of 7, gave moments to 7 of 18 that have no magnetic order, and made weak magnets' moments several times too large. Its competing phases and elements may have used any of our builds. Put on one zero, their energies agreed within 0.13 meV per atom in nine of ten, but about one magnetic run in fifty ended in another state."}, "notes": ["The values leave out spin–orbit coupling."], "structure": {"cell": {"a": 5.656, "c": 5.658}, "sites": [["Ca", "1a", 0, 0, 0], ["La", "2e", 0, 0.5, 0.5], ["Y", "1c", 0.5, 0.5, 0], ["Ir", "1d", 0.5, 0.5, 0.5]], "relaxed_in": "r²SCAN", "starting_structure": "a calculated one from the Alexandria database"}, "values": {"magnetic_order": "none", "kind_of_order_is_decided_in_this_method": true, "net_moment_μB_per_formula_unit": 0.0}, "ground_state": {"method": "r²SCAN", "program": "dft", "energy_above_hull_meV_per_atom": 77}, "notes_on_the_results": {"notes": ["No lower state came from starting with parallel or opposed spins. The first, coarse run had moments, which died in the relaxation."]}}